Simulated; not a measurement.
{"step": "Ta(CH3O)2* + H* → Ta(CH3O)* + CH3OH*", "face": "Al₃Ta(110)", "about": "Part of a network of reactions for the thermal atomic layer deposition of Al3Ta on itself. The slab was cut from the crystal at rev-vdW-DF2's lattice (a = 3.846, c = 8.550 Å), and is 8.1 Å thick, with its lowest 57% of atoms held and Al outermost. In rev-vdW-DF2 it had the lowest surface energy of 23 endings of 9 low-index faces that aren't polar, each in its smallest cell, at chemical potentials midway between those of the film's equilibria with its two neighbouring solids. In rev-vdW-DF2's tests of this slab with Cl, CO and an adatom, a finer k-mesh than the energies' moved an energy of adsorption by up to 0.01 eV (0.7%), a wider cell (where the site was the same) by 0.01 eV (0.6%), and more held layers by 0.04 eV (2.3%), where the percentages are of those energies' mean size.", "method": "Plane-wave PAW DFT in our DFT code. rev-vdW-DF2 made the structures and vibrations, from starts that learned potentials proposed, and r²SCAN+rVV10, optB88-vdW and RPBE are single points on those structures. optB88-vdW is close kin to rev-vdW-DF2, so their agreement shows little, and RPBE has no dispersion, so it binds large fragments too weakly. A star marks what is adsorbed. Each fragment is alone in its cell on a clean face, where a film that grows is crowded and rough. Energies are electronic, with no zero-point energy unless they say so. The slab is Al66Ta18, with its lowest 48 atoms held, in a cell of 1.40 nm² by 25 Å, with a dipole correction. Its k-mesh is 2×2 shifted for structures and 3×3 for energies, which are extrapolated from a Gaussian smearing of 0.2 eV. Each energy had a search for lower electronic states. rev-vdW-DF2's also tested for a magnet, and the other methods have spin only where it found one. Wavenumbers are with the slab held still, so by the reduced mass the stretch of a bond to one of its atoms is too low, by up to about half where that atom is much the lighter. Reactants and products are each at their lowest found, and apart, from runs that aren't among those timed here. Atoms count as bonded within 1.22 times the sum of their covalent radii plus 0.1 Å, and hollows of different stacking aren't told apart.", "search": "The learned potential PET-MAD began 18 scans and 40 guesses with the bonds half made, and refined the lowest, which it also tried at 24 other places. Another learned potential climbed from 32 copies of the lowest tops. DFT tried 3 of the lowest paths, and a lower one may exist. Moves between sites and conformers are taken to be faster than the step. One calculator jumped between all these structures, which is the likely cause of any warning on its trajectory's energy.", "known_errors": ["Against 15 barriers of small molecules on Ru, Rh, Ir and NiAl, derived from measurements (three are those of functionals that match molecular beams, one of them RPBE), the mean absolute error was 0.41 eV (46% of the mean size) in rev-vdW-DF2, 0.50 (55%) in r²SCAN+rVV10, 0.35 (39%) in optB88-vdW and 0.16 (18%) in RPBE. On average rev-vdW-DF2 put the 7 from the gas 0.56 eV (77%) too low, the 5 splittings on the surface 0.29 eV (31%) too low and the 3 recombinations 0.28 eV (22%) too high. In rev-vdW-DF2, 29 differences between them of over 0.2 eV (0.87 on average) were 58% off, and 86% had the right sign. So rev-vdW-DF2 missed our pass mark (0.2 eV and 25%, with differences under 50% off and 85% right in sign). RPBE met it. Trends between faces are barely tested. No measured case had a halogen, a precursor or a large ligand, or was on Mo or a silicide.", "In all 26 whole reactions that were checked against tabulated enthalpies (of metal halides, carbonyls and RuO₄), all four methods put the way from the gaseous precursor to the film too far uphill, by a mean 1.6 to 1.9 eV a molecule (47% to 57% of the mean size). Their spread doesn't show this error, and how it's shared among the steps is unknown.", "A random 162 steps were searched again on PET-MAD alone, about three times as hard and from another seed. In rev-vdW-DF2 its top was over 0.1 eV lower (about 14% of a typical barrier) in 24, and that much higher in 11. Only 10 of the lower ones were converged saddles that lead to the products, and those were at most 0.5 eV lower.", "As a test of the program alone, VASP made r²SCAN+rVV10 single points on the same structures for 1099 steps of smaller fragments without spin. Its barriers differed from our DFT code's by a mean 0.004 eV (0.6% of their mean size), and by at most 0.03."], "outcome": "The top is a saddle that was converged on DFT's forces, with a negative curvature along its mode. DFT relaxations from its two sides gave the structures before and after it. Those could stop at 0.05 eV/Å, so either may be a shelf and no true minimum. It's the highest point of a path of several stages, not all of which DFT followed.", "top_above_the_reactants_eV": {"rev-vdW-DF2": 1.47, "r²SCAN+rVV10": 1.59, "optB88-vdW": 1.53, "RPBE": 1.23, "range": "0.36 eV, 25% of their mean size (0.12 eV without RPBE)"}, "reaction_energy_eV": {"rev-vdW-DF2": 1.08, "r²SCAN+rVV10": 1.03, "optB88-vdW": 1.15, "RPBE": 0.66, "range": "0.49 eV, 50% of their mean size (0.12 eV without RPBE)", "signs": "agree"}, "rates": {"about": "By transition-state theory, at kT/h over the highest in free energy of the top and the two sides, with no tunnelling, diffusion or count of equivalent paths. Where two fragments meet, a constant is per site, and is to be multiplied by both coverages. The adsorbate's atoms vibrate harmonically on a rigid slab, with imaginary modes and those under 50 cm⁻¹ raised to that, which understates the entropy of what is loosely bound.", "°C": [200, 300, 400], "forward": {"rev-vdW-DF2_zero_point_change_to_the_top_eV": 0.12, "rev-vdW-DF2_prefactor_over_the_top_at_300_°C_per_s": "5.2e+13", "log10_rate_constant_per_s": {"rev-vdW-DF2": [-3.2, -0.2, 1.9], "r²SCAN+rVV10": [-4.5, -1.3, 1.0], "optB88-vdW": [-3.9, -0.8, 1.4], "RPBE": [-0.7, 1.9, 3.7], "range": [3.8, 3.2, 2.7], "range_without_RPBE": [1.3, 1.1, 0.9]}}, "backward": {"rev-vdW-DF2_zero_point_change_to_the_top_eV": -0.04, "rev-vdW-DF2_prefactor_over_the_top_at_300_°C_per_s": "4.2e+12", "log10_rate_constant_per_s": {"rev-vdW-DF2": [8.9, 9.5, 10.0], "r²SCAN+rVV10": [7.1, 8.1, 8.8], "optB88-vdW": [8.9, 9.6, 10.0], "RPBE": [6.9, 8.0, 8.7], "range": [2.0, 1.6, 1.3], "range_without_RPBE": [1.8, 1.5, 1.2]}}}, "in_rev-vdW-DF2": {"apart": {"Ta(CH3O)2*": "Ta to 4 Al and 1 Ta; O to 1 Al", "H*": "H to 2 Al", "Ta(CH3O)*": "Ta to 5 Al", "CH3OH*": "O to 1 Al"}, "along_the_path": {"before": {"eV_against_the_top_on_the_structures_mesh": -0.64, "parting_Ta1–O11_Å": 2.23, "forming_O11–H12_Å": 0.99, "bonded": "Ta to 4 Al and 1 Ta"}, "top": {"eV_against_the_top_on_the_structures_mesh": 0.0, "parting_Ta1–O11_Å": 3.18, "forming_O11–H12_Å": 0.99, "bonded": "Ta to 5 Al and 1 Ta"}, "after": {"eV_against_the_top_on_the_structures_mesh": -0.25, "parting_Ta1–O11_Å": 4.47, "forming_O11–H12_Å": 0.98, "bonded": "Ta to 5 Al and 1 Ta; O to 1 Al"}}, "at_the_top": {"bonds_to_the_slab_Å": {"Ta1–Ta(s)": [2.64], "Ta1–Al(s)": [2.7, 2.71, 3.01, 3.02, 3.19]}, "own_bonds_Å": {"Ta1–O6": 1.89, "C2–O6": 1.41, "C7–O11": 1.44}, "bader_charge_e": -0.29, "bader_charges_e": {"Ta1": 0.4, "C2": 0.53, "O6": -1.15, "C7": 0.46, "O11": -1.14}, "work_function_eV": {"clean": 4.01, "with_it": 3.53}, "d_band_centre_of_the_bonded_atoms_when_clean_eV": 0.47, "largest_move_of_a_slab_atom_Å": 0.31, "wavenumbers_cm-1": "74i 48 50 56 74 86 91 108 113 125 140 147 173 197 483 517 963 1047 1100 1126 1132 1140 1305 1409 1419 1424 1428 1440 1449 2880 2925 2935 2981 2991 3041 3316", "structure_Å": "Ta1 0.00 0.00 1.24; C2 2.61 0.02 3.15; H3 3.16 -0.88 2.82; H4 3.16 0.92 2.82; H5 2.55 0.02 4.25; O6 1.31 0.03 2.61; C7 -3.59 0.78 3.45; H8 -3.15 1.64 3.97; H9 -4.68 0.94 3.34; H10 -3.40 -0.13 4.03; O11 -2.96 0.71 2.16; H12 -3.37 -0.03 1.64; Ta(s) 0.52 -0.02 -1.35; Al(s) -2.20 -0.02 -1.06; Al(s) 1.75 -2.13 0.03; Al(s) -0.93 2.30 0.17; Al(s) -0.99 -2.31 0.24; Al(s) 1.78 2.10 0.02"}}, "run_times": ["a search for a fragment's poses with the learned potential PET-MAD (95 atoms): 742 s on 16 vCPUs (AMD EPYC).", "a search for a step's saddles with the learned potential PET-MAD (96 atoms): 2,897 s on 16 vCPUs (AMD EPYC).", "rev-vdW-DF2 search for a saddle and its ends in our DFT code, with the learned potential PET-MAD choosing the steps, 2 runs (96 atoms): 899 to 1,831 s each on 16 vCPUs (AMD EPYC, Intel Xeon).", "rev-vdW-DF2 relaxation of a slab in our DFT code (84 atoms): 35 s on 16 vCPUs (AMD EPYC).", "rev-vdW-DF2 single point on a slab in our DFT code, with a search for lower electronic states, 3 runs (84 to 96 atoms): 18 to 691 s each on 16 vCPUs (AMD EPYC, Intel Xeon).", "r²SCAN+rVV10 single point on a slab in our DFT code, with a search for lower electronic states, 2 runs (84 to 96 atoms): 126 to 324 s each on 16 vCPUs (AMD EPYC, Intel Xeon).", "optB88-vdW single point on a slab in our DFT code, with a search for lower electronic states, 2 runs (84 to 96 atoms): 29 to 60 s each on 16 vCPUs (AMD EPYC, Intel Xeon).", "RPBE single point on a slab in our DFT code, with a search for lower electronic states, 2 runs (84 to 96 atoms): 28 to 33 s each on 16 vCPUs (AMD EPYC).", "searches for saddles and their ends with a learned potential, and not DFT (96 atoms): 21 s on one shared H100.", "rev-vdW-DF2 force constants of an adsorbate by finite differences in our DFT code, 2 runs (96 atoms): 724 to 1,206 s each on 16 vCPUs (AMD EPYC, Intel Xeon)."]}